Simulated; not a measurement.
{"material": "amorphous Si₅₈Mg₄₂ oxynitride with 41% N", "family": "silicate glasses and oxynitrides", "design": {"base": "Si", "second": "Mg", "second_percent": 42, "third": null, "third_percent": 0, "fourth": null, "fourth_percent": 0, "nitrogen": 41}, "nominal_atomic_percent": {"Mg": 18.17, "N": 23.26, "O": 33.47, "Si": 25.1}, "method": "One cell of this glass, which learned potentials quenched from the melt and DFT then relaxed. One cell's values scatter about the glass's. Springs kept the hot anions from pairing. So fast a quench leaves more disorder than a real glass has, and the composition may really crystallise or unmix. VASP then calculated the cells in r²SCAN+rVV10 at one k-point, without spin. A cell counts as relaxed if no force is over 0.15 eV/Å. A learned potential proposes how the ions follow a strain or a field, and directions in which it slides are pinned. That can leave one cell's modulus a fifth too high. The moduli are Voigt's averages, an upper bound. Neighbours are counted within 1.32 times the cation's usual distance to its three nearest anions, and their means are over the cations. The mean bond length averages each kind of bond's median. The formation energy is from the elements' crystals and molecules, whose runs had their own cutoff and k-meshes, with no correction. The electrons' responses are plain r²SCAN's. The spectrum is of independent electrons on a finer mesh, with the empty bands raised by HSE06's shift. Tauc's line is fitted where α is 30,000 to 200,000 per cm, and no gap is given where it ends well below the cells' lowest transitions. The index is at 633 nm, from ε∞ in a finite field, with that spectrum's dispersion.", "check_against_measurements": {"summary": "Against measurements on dense films and bulk glasses of oxides and oxynitrides, this method's mean error, and its root-mean-square error in a change, were: density 1% low and 5% (45 cases); Young's modulus 18% low and 21% (29 cases); index 1% high and 3% (34 cases); dielectric constant κ 3% low and 37% (76 cases); Tauc gap 13% low and 23% (31 cases, and 1 with no value). Over amorphous materials of all sorts, they were 1% high and 2% for 50 bond lengths, and 1% high and 13% for 53 coordination numbers. No formation energy or thermal conductivity was compared.", "properties": {"density": {"bar": "met", "least_change_taken_as_resolved": "12%"}, "Young's modulus": {"bar": "missed, with an error in a change of 21% (23% among films), against a bar of 11% and 64% for predicting no change", "least_change_taken_as_resolved": "26%"}, "refractive index": {"bar": "missed, with an error in a change of 4.1% among films, against a bar of 3.5% and 19% for predicting no change", "least_change_taken_as_resolved": "7%"}, "dielectric constant κ": {"bar": "missed, with an error in a change of 37% (45% among films), against a bar of 15% and 90% for predicting no change", "least_change_taken_as_resolved": "45%"}, "Tauc gap": {"bar": "missed, with an error in a change of 23%, against a bar of 9% and 39% for predicting no change", "least_change_taken_as_resolved": "26%"}, "mean bond length": {"bar": "missed, with an error in a change of 2.7% among films, against a bar of 2% and 22% for predicting no change", "least_change_taken_as_resolved": "4%"}, "mean coordination number": {"bar": "missed, with an error in a change of 13% (15% among films), against a bar of 10% and 69% for predicting no change", "least_change_taken_as_resolved": "17%"}}}, "atoms_in_the_cell": {"Mg": 19, "N": 24, "O": 33, "Si": 25}, "density_g_per_cm3": 2.848, "youngs_modulus_gpa": 143.239, "mean_coordination": 4.205, "mean_bond_length_angstrom": 1.867, "formation_energy_ev_per_atom": -2.181, "bulk_modulus_gpa": 107.28, "shear_modulus_gpa": 56.064, "failures": [], "structure_from_the_learned_potential": {"cubic_cell_side_angstrom": 10.598, "positions_angstrom": {"Mg": [[2.982, 4.646, 3.36], [5.869, 8.684, 6.3], [6.047, 5.651, 7.109], [2.694, 1.416, 5.599], [8.69, 2.308, 6.413], [9.142, 1.936, 9.999], [9.237, 10.236, 8.398], [1.645, 3.79, 0.915], [4.117, 10.105, 8.839], [6.595, 8.708, 2.923], [1.724, 7.452, 4.432], [9.666, 9.556, 1.022], [5.366, 7.425, 0.045], [9.584, 5.607, 3.639], [6.425, 3.739, 5.134], [10.417, 5.293, 9.297], [5.425, 2.786, 8.264], [3.918, 10.063, 1.354], [10.133, 1.935, 3.272]], "N": [[4.137, 1.265, 2.265], [2.484, 9.103, 2.817], [0.135, 5.18, 0.957], [3.476, 6.569, 3.58], [1.028, 2.441, 6.165], [2.405, 7.054, 1.034], [8.167, 9.099, 4.228], [0.381, 9.162, 4.632], [1.927, 4.546, 9.351], [6.176, 4.35, 0.683], [9.733, 9.125, 6.799], [9.663, 1.568, 7.969], [3.607, 6.052, 7.474], [2.523, 9.894, 10.322], [6.226, 3.033, 3.26], [8.707, 4.111, 10.112], [1.849, 7.976, 6.349], [4.652, 1.469, 5.016], [3.599, 3.327, 7.272], [1.784, 1.747, 8.909], [0.183, 8.014, 0.377], [2.397, 7.492, 9.06], [9.112, 6.417, 8.143], [4.917, 5.077, 5.392]], "O": [[1.825, 1.634, 0.97], [7.124, 6.536, 9.98], [1.796, 0.845, 3.757], [4.237, 8.794, 7.411], [9.355, 6.851, 5.265], [9.773, 2.635, 1.414], [2.17, 4.741, 5.317], [0.438, 6.757, 3.032], [10.506, 10.566, 2.432], [4.8, 8.228, 1.784], [8.647, 1.337, 4.645], [10.485, 0.243, 10.201], [6.718, 10.504, 5.952], [7.651, 0.653, 9.987], [1.449, 0.073, 6.924], [8.018, 8.874, 9.25], [5.697, 7.758, 4.618], [4.125, 3.063, 9.829], [7.61, 9.218, 1.196], [3.525, 4.312, 1.486], [6.459, 0.283, 3.361], [8.308, 4.725, 2.277], [10.481, 4.855, 6.693], [7.86, 4.878, 6.072], [5.008, 0.879, 7.771], [6.393, 4.427, 8.599], [6.693, 7.424, 7.517], [1.912, 3.131, 2.918], [6.112, 5.753, 3.062], [4.333, 5.748, 10.043], [6.672, 2.429, 6.6], [10.308, 3.904, 4.29], [5.525, 9.449, 10.14]], "Si": [[3.296, 7.703, 2.336], [3.024, 7.71, 7.442], [7.11, 9.804, 10.367], [2.951, 5.887, 9.091], [2.546, 1.708, 2.496], [1.471, 0.658, 10.257], [7.659, 0.055, 4.506], [1.116, 9.941, 3.316], [4.531, 4.3, 0.28], [0.783, 9.262, 6.342], [5.333, 1.573, 3.424], [2.755, 3.159, 8.738], [9.129, 5.801, 6.584], [5.658, 1.147, 6.312], [0.696, 6.735, 1.411], [7.846, 7.344, 8.656], [1.812, 8.285, 10.467], [6.638, 4.35, 2.345], [9.412, 8.592, 5.207], [7.196, 4.812, 9.942], [5.034, 6.344, 4.212], [3.528, 4.746, 6.366], [0.693, 3.934, 5.587], [0.671, 1.524, 7.518], [9.385, 4.171, 1.077]]}}, "structure_relaxed_by_dft": {"cubic_cell_side_angstrom": 10.574, "positions_angstrom": {"Mg": [[2.98, 4.627, 3.363], [5.869, 8.671, 6.287], [6.056, 5.633, 7.08], [2.697, 1.409, 5.601], [8.654, 2.315, 6.398], [9.118, 1.937, 9.981], [9.222, 10.221, 8.383], [1.642, 3.775, 0.92], [4.101, 10.078, 8.814], [6.565, 8.687, 2.914], [1.713, 7.438, 4.413], [9.636, 9.546, 1.033], [5.358, 7.406, 0.046], [9.55, 5.59, 3.634], [6.419, 3.729, 5.119], [10.398, 5.268, 9.276], [5.427, 2.765, 8.261], [3.922, 10.039, 1.345], [10.107, 1.933, 3.264]], "N": [[4.135, 1.27, 2.235], [2.483, 9.085, 2.805], [0.139, 5.165, 0.95], [3.463, 6.554, 3.577], [1.034, 2.429, 6.145], [2.396, 7.043, 1.025], [8.149, 9.068, 4.203], [0.377, 9.139, 4.62], [1.923, 4.536, 9.34], [6.164, 4.338, 0.68], [9.705, 9.099, 6.788], [9.627, 1.579, 7.954], [3.599, 6.034, 7.465], [2.515, 9.88, 10.302], [6.225, 3.021, 3.25], [8.69, 4.103, 10.081], [1.844, 7.948, 6.326], [4.641, 1.458, 4.991], [3.596, 3.309, 7.255], [1.766, 1.746, 8.892], [0.168, 8.001, 0.37], [2.405, 7.493, 9.04], [9.103, 6.403, 8.138], [4.909, 5.059, 5.378]], "O": [[1.813, 1.638, 0.973], [7.11, 6.531, 9.963], [1.819, 0.834, 3.765], [4.23, 8.776, 7.378], [9.333, 6.828, 5.257], [9.751, 2.626, 1.407], [2.17, 4.727, 5.301], [0.428, 6.738, 3.025], [10.49, 10.563, 2.429], [4.797, 8.204, 1.781], [8.632, 1.335, 4.634], [10.451, 0.235, 10.173], [6.71, 10.481, 5.934], [7.6, 0.681, 9.98], [1.442, 0.064, 6.916], [7.994, 8.874, 9.227], [5.68, 7.746, 4.609], [4.116, 3.049, 9.81], [7.589, 9.194, 1.194], [3.51, 4.302, 1.492], [6.444, 0.273, 3.342], [8.292, 4.727, 2.264], [10.475, 4.846, 6.682], [7.852, 4.857, 6.068], [4.994, 0.87, 7.754], [6.376, 4.419, 8.576], [6.693, 7.406, 7.493], [1.899, 3.12, 2.931], [6.11, 5.745, 3.059], [4.326, 5.742, 10.033], [6.648, 2.427, 6.588], [10.273, 3.892, 4.283], [5.503, 9.418, 10.111]], "Si": [[3.288, 7.681, 2.329], [3.02, 7.688, 7.419], [7.083, 9.795, 10.347], [2.94, 5.882, 9.084], [2.545, 1.703, 2.494], [1.46, 0.662, 10.235], [7.647, 0.05, 4.485], [1.119, 9.922, 3.314], [4.52, 4.285, 0.285], [0.777, 9.232, 6.329], [5.324, 1.567, 3.401], [2.743, 3.151, 8.716], [9.119, 5.788, 6.583], [5.639, 1.142, 6.291], [0.69, 6.721, 1.401], [7.84, 7.339, 8.641], [1.798, 8.275, 10.438], [6.626, 4.341, 2.336], [9.385, 8.568, 5.192], [7.181, 4.806, 9.918], [5.022, 6.327, 4.204], [3.526, 4.73, 6.356], [0.698, 3.92, 5.571], [0.657, 1.523, 7.497], [9.365, 4.163, 1.067]]}}, "run_times": ["melt and quench on the learned potential PET-MAD-S 1.6 (with VASP's single points, to correct its pressure), 6 runs (101 to 104 atoms): 4,515 to 10,788 s each on 4 vCPUs (AMD EPYC, Intel Xeon).", "r²SCAN+rVV10 relaxation in VASP, 6 runs (101 to 104 atoms): 200 to 408 s each on 16 vCPUs (AMD EPYC).", "r²SCAN response to a field in VASP, 4 runs (102 to 104 atoms): 570 to 1,303 s each on 16 vCPUs (AMD EPYC).", "r²SCAN+rVV10 force constants in VASP, 4 runs (102 to 104 atoms): 397 to 778 s each on 16 vCPUs (AMD EPYC, Intel Xeon).", "r²SCAN+rVV10 elastic constants in VASP, 6 runs (101 to 104 atoms): 472 to 1,268 s each on 16 vCPUs (AMD EPYC, Intel Xeon).", "HSE06 levels in VASP, 4 runs (102 to 104 atoms): 96 to 156 s each on 16 vCPUs (AMD EPYC).", "r²SCAN optical spectrum in VASP, 4 runs (102 to 104 atoms): 348 to 773 s each on 16 vCPUs (AMD EPYC)."]}